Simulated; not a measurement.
{"formula": "BeAl2O4", "space_group": "Pnma", "property": "the elastic constants, and the bulk, shear and Young's moduli", "method": {"name": "small strains, starting from the crystal as relaxed in LAK", "program": "VASP 6.6.1", "run_in": "LAK", "as_run": ["VASP strained the relaxed crystal, in LAK."], "in_general": "The cell is strained slightly along each independent direction, its atoms are relaxed, and the elastic constants are read from the stresses, in the ground state's own method and magnetic order. The moduli are Hill's means for a dense polycrystal at 0 K. They say how a perfect crystal gives at first, and nothing of when it yields or breaks. Our DFT code, VASP or ABINIT gives the forces and stresses, and our own scripts fit the constants to them. Outside our DFT code they also relax the atoms, and they correct VASP's stress for its cutoff."}, "notes": ["VASP strained the relaxed crystal, in LAK."], "structure": {"cell": {"a": 9.434, "b": 5.489, "c": 4.433}, "sites": [["Be", "4c", 0.0928, 0.25, 0.4336], ["Al", "4a", 0, 0, 0], ["Al", "4c", 0.2726, 0.25, 0.995], ["O", "4c", 0.0903, 0.25, 0.787], ["O", "4c", 0.4333, 0.25, 0.2415], ["O", "8d", 0.1632, 0.0158, 0.2568]], "relaxed_in": "LAK", "starting_structure": "a measured one from the Crystallography Open Database"}, "values": {"bulk_modulus_in_GPa": 236, "shear_modulus_in_GPa": 166, "Young's_modulus_in_GPa": 403}, "notes_on_the_results": {"notes": ["Elastic constants in GPa (atoms relaxed under strains of about 1%, x along a and y in the plane of a and b): C₁₁ = 448, C₁₂ = 124, C₁₃ = 106, C₂₂ = 476, C₂₃ = 100, C₃₃ = 536, C₄₄ = 152, C₅₅ = 158, C₆₆ = 149.", "A polycrystal, by Hill's mean: bulk modulus 236 GPa, shear modulus 166 GPa, Young's modulus 403 GPa, Poisson's ratio 0.21."]}, "run_times": {"this_calculation": ["The learned potential PET-OMat, finite-difference Hessian to precondition DFT's relaxation, 6 runs (28 atoms): 9 to 11 s each on 4 vCPUs (AMD EPYC), summing to 60 s.", "VASP, LAK relaxation in a fixed cell for the elastic constants, 6 runs (28 atoms, 80 k-points, 3 steps): 4.6 to 6.6 min each on 16 vCPUs, summing to 32 min.", "Together these used 8.7 vCPU-hours."]}}